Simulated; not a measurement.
{"formula": "Sr4Hf3SnO12", "space_group": "P-1", "property": "surface energy and band edges", "of": {"face": "(0 1 0)", "terminations": ["2 O, with SrO at 1.15 Å beneath it as cut", "2 O, with Sr2HfSnO2 at 1.26 Å beneath it as cut"]}, "method": {"name": "r²SCAN on a slab, with HSE06 for the band edges that are marked so", "program": "dft", "known_error": "In our tests on ten faces, ionisation energies were on average 0.4 eV off in HSE06 and 0.8 in r²SCAN, and up to 1.1 and 1.7 too low (MgO), and seven faces' affinities 0.3 and 0.4 eV off on average, and up to 0.9 and 1.2; the surface energy is untested."}, "notes": ["The band edges are the crystal's own, and leave out the face's states in the gap, which either side may hold.", "The cut breaks 17.1 Sr–O (2.69 to 3.15 Å), 6.4 Hf–O (2.08 Å) and 2.1 Sn–O (2.07 Å) bonds per nm², for the two new faces together.", "The slab's two sides differ, so its energy and stress are their means, and any pair of numbers is in the order of the terminations.", "The slab is bare and stoichiometric. A learned potential (PET-OMat) chose its cut and starting positions, from which r²SCAN relaxed it, with its middle held. A reconstruction may have been missed.", "The values leave out spin–orbit coupling.", "The remaining notes are on the crystal's structure and ground state.", "The gap in r²SCAN is typically 20 to 30% too narrow, by our tests."], "values": {"mean_surface_energy_J_per_m2": 1.47, "ionisation_energy_eV": [6.61, 6.72], "electron_affinity_eV": [1.68, 1.79], "ionisation_energy_hse06_eV": [7.32, 7.43], "electron_affinity_hse06_eV": [1.39, 1.5], "filled_surface_states_above_valence_top_eV": 0.54, "empty_surface_states_below_conduction_bottom_eV": 1.25, "mean_tensile_surface_stress_averaged_over_directions_N_per_m": 0.9, "outer_atoms_move_out_from_slab_middle_A": [{"O": -0.34}, {"O": -0.27}]}, "structure": {"cell": {"a": 5.757, "b": 5.779, "c": 8.146, "alpha": 90.03, "beta": 90.02, "gamma": 90.03}, "sites": [["Sr", "2i", 0.0061, 0.5249, 0.2511], ["Sr", "2i", 0.4955, 0.0256, 0.2514], ["Hf", "1a", 0, 0, 0], ["Hf", "1b", 0, 0, 0.5], ["Hf", "1e", 0.5, 0.5, 0], ["Sn", "1h", 0.5, 0.5, 0.5], ["O", "2i", 0.0668, 0.0145, 0.7498], ["O", "2i", 0.215, 0.285, 0.035], ["O", "2i", 0.2227, 0.2787, 0.4638], ["O", "2i", 0.2792, 0.7775, 0.4647], ["O", "2i", 0.2851, 0.7848, 0.0346], ["O", "2i", 0.4323, 0.5134, 0.749]], "relaxed_in": "r²SCAN", "starting_structure": "a guess, made by putting other elements into another crystal's structure, and relaxing or resizing it with learned potentials", "slab": {"atoms": 60, "thickness_A": 17.3, "surface_cell": {"a": 5.76, "b": 8.15, "gamma": 90.0}}}, "ground_state": {"method": "r²SCAN", "program": "dft", "energy_above_hull_meV_per_atom": 0, "magnetic_order": "none"}, "run_times": {"this_property": ["The learned potential PET-OMat, first guess at the structure, which DFT may not use (20 atoms): 10 s on 4 vCPUs (AMD EPYC).", "The learned potential PET-OMat, screening and relaxations of candidate slabs, 3 runs (at most 128 atoms): from 82 s (1 face) to 12 min (15 faces) on 16 vCPUs, summing to 15 min.", "r²SCAN single point, 18 runs: from 13 s (20 atoms, 60 k-points) to 75 s (60 atoms, 16 k-points, cell with vacuum) on 16 vCPUs (Intel Xeon), summing to 14 min.", "r²SCAN single point (20 atoms, 48 k-points): 23 s on 4 vCPUs (Intel Xeon).", "r²SCAN relaxation in a fixed cell, 8 runs (cell with vacuum): from 37 s (40 atoms, 6 k-points, 6 steps) to 82 s (40 atoms, 6 k-points, 5 steps) on 16 vCPUs (Intel Xeon), summing to 7.7 min.", "r²SCAN single point with band energies, 4 runs (60 atoms, cell with vacuum): from 3.1 min (16 k-points, bands at 38 k-points) to 3.7 min (12 k-points, bands at 29 k-points) on 16 vCPUs (Intel Xeon), summing to 14 min.", "r²SCAN single point with band energies, 2 runs (20 atoms, bands at 1 k-point): 15 s (24 k-points) and 19 s (36 k-points) on 4 vCPUs (Intel Xeon).", "HSE06 single point with band energies (20 atoms, 24 k-points, bands at 2 k-points): 56 s on 16 vCPUs (Intel Xeon).", "HSE06 single point, 4 runs (40 atoms, cell with vacuum): from 97 s (6 k-points) to 2.5 min (9 k-points) on 16 vCPUs (Intel Xeon), summing to 7.9 min.", "Together these used 16 vCPU-hours.", "These runs were for 4 cuts of its faces together."]}}